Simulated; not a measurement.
{"formula": "La2N2Te", "space_group": "C2/c", "property": "electric field gradients and quadrupole couplings", "method": {"name": "r²SCAN", "program": "dft", "known_error": "In our tests on 74 crystals, 83 quadrupole couplings of various elements lay typically 10% from the measured ones, and within 25% four times in five, though small ones can be far off."}, "notes": ["The gradients are for atoms at rest. Vzz is the tensor's principal value of largest size. A coupling is the size of eQVzz/h, for the isotope's tabulated quadrupole moment Q (Stone, IAEA, INDC(NDS)-0833, 2021).", "Spin–orbit coupling is left out, which can move the gradients at and beside Te. In our tests it moved some heavy elements' by next to nothing, and Bi's in Bi₂Se₃ by over half."], "caution": "Some of these results are doubtful; see the notes after them.", "values": {"sites": {"La": {"Vzz_1e21_V_per_m2": -9.62, "asymmetry": 0.8, "isotope": "139La", "quadrupole_coupling_size_MHz": 47.9, "highest_NQR_line_MHz": 9.57}, "N": {"Vzz_1e21_V_per_m2": 5.04, "asymmetry": 0.2, "Vzz_axis": "towards a neighbouring N", "isotope": "14N", "quadrupole_coupling_size_MHz": 2.49, "highest_NQR_line_MHz": 1.99}, "Te": {"Vzz_1e21_V_per_m2": 7.06, "asymmetry": 0.86}}}, "structure": {"cell": {"a": 14.882, "b": 4.364, "c": 6.896, "beta": 100.18}, "sites": [["La", "8f", 0.1545, 0.2212, 0.1512], ["N", "8f", 0.2258, 0.3705, 0.5306], ["Te", "4e", 0, 0.7254, 0.25]], "relaxed_in": "r²SCAN", "starting_structure": "a calculated one from the Alexandria database"}, "ground_state": {"method": "r²SCAN", "program": "dft", "energy_above_hull_meV_per_atom": 32, "magnetic_order": "none"}, "notes_on_the_results": {"notes": ["By Löwdin's projections, N's p orbital along the axis of Vzz holds 1.11 electrons, and the two across it 1.42 each on average. These counts move charge from anions to cations, so they compare only between sites with like neighbours, and to about 0.03 electron. In our tests such counts followed large changes of a gradient, but not always those of about 10%.", "Where the asymmetry is near 1, Vzz's sign and axis say little.", "The remaining notes are on the crystal's structure and ground state.", "Without spin–orbit coupling, a narrow gap in r²SCAN of a compound of Sb, Te, Hg or Tl can be too wide as well as too narrow."]}, "run_times": {"this_property": ["r²SCAN single point with electric field gradients (10 atoms, 200 k-points): 16 s on 4 vCPUs (AMD EPYC).", "r²SCAN single point (10 atoms, 200 k-points): 29 s on 4 vCPUs (AMD EPYC).", "Together these used 3.0 vCPU-minutes."]}}